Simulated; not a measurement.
{"formula": "Ba3FeO5", "space_group": "Pnma", "property": "a calculation that gave no result", "of": {"calculation": "magnetocrystalline anisotropy", "settings": {"functional": "r2SCAN", "self-consistent": false}}, "method": {"name": "magnetocrystalline anisotropy, for the crystal as relaxed in r²SCAN+U (U = 2.5 eV on Fe)", "program": "dft"}, "notes": ["The remaining notes are on the crystal's structure and ground state.", "Another structure of this formula, one from our own calculations in space group I422, lies 15 meV per atom below the crystal.", "A real form can lie above another if it is made at high pressure or temperature. DFT can also misrank two forms, as r²SCAN puts rutile above anatase, and hcp Co above bcc.", "In our tests on oxides, the gap in r²SCAN with a U missed measured ones by 0.5 eV on average, and was about as often too wide as too narrow.", "r²SCAN+U can choose the wrong magnetic order, or give one to a crystal that really has none."], "structure": {"cell": {"a": 10.432, "b": 8.344, "c": 7.264}, "sites": [["Ba", "4c", 0.0276, 0.25, 0.1235], ["Ba", "8d", 0.1822, 0.0266, 0.5762], ["Fe", "4c", 0.407, 0.25, 0.8007], ["O", "4c", 0.0032, 0.25, 0.4974], ["O", "4c", 0.2341, 0.25, 0.84], ["O", "4c", 0.2824, 0.25, 0.3387], ["O", "8d", 0.0644, 0.5546, 0.2137]], "relaxed_in": "r²SCAN+U (U = 2.5 eV on Fe)", "starting_structure": "a measured one from the Crystallography Open Database"}, "ground_state": {"method": "r²SCAN+U", "program": "dft", "energy_above_hull_meV_per_atom": 22, "magnetic_order": "antiferromagnetic"}, "notes_on_the_results": {"notes": ["The anisotropy is not settled, since the spins' response to spin–orbit coupling comes out unstable. An unstable response may be the method's fault, or the calculated collinear order may be no minimum."]}, "run_times": {"this_calculation": ["r²SCAN single point with force-theorem magnetic anisotropy, stopped by an error, 2 runs (72 atoms, 16 k-points, spin-polarised): 9.3 to 10 min each on 16 vCPUs (AMD EPYC).", "r²SCAN single point with force-theorem magnetic anisotropy, stopped by an error (72 atoms, 16 k-points, spin-polarised): 13 min on 32 vCPUs (AMD EPYC).", "Together these used 12 vCPU-hours."]}}